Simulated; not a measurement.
{"material": "amorphous SiO₂/largely crystalline HfO₂ with an oxide layer of 75% Sc and 25% Bi", "family": "dipole layers between amorphous silica and largely crystalline hafnia", "design": {"dopant": "Bi", "codopant": "Sc", "share": 75}, "added_cations_1e14_per_cm2": {"Bi": 1.81, "Sc": 5.44}, "method": "Learned potentials made this structure. NEP89 quenched the two films, and PET-MAD relaxed them, and then, with every mass set to 25 u, melted the middle of the stack at 5000 K, held it at 3200 K for 4.5 ps, cooled it to 1400 K in 9 ps and then to 100 K, and relaxed it. r²SCAN at 500 eV (PAW, Γ point, dipole correction) then relaxed it for up to 12 steps, towards 0.12 eV/Å. Atoms tagged 0 stayed where the potentials put them, and those tagged 2 moved as one body. The undoped stacks' and crystalline oxides' values were calculated beforehand in the DFT code, with the same PAW files. A threshold shift is the vacuum step of a blank, which is the same stack with a layer of HfO₂, less this stack's.", "check_against_measurements": "This method missed its check: for six elements, differences between mean shifts were 0.32 V off, where 0.25 was allowed and predicting no change gives 0.44. That supports a large change's direction, and not its size. The other quantities are unchecked. No measured shift was compared for Bi. Measured with Sc alone, in other stacks: −0.05 V for a whole film of its oxide, with fixed charge taken out (Adachi et al., ECS Transactions 11(4), 157, 2007).", "limits": "There is no silicon channel, gate metal or fixed charge, and the layer was put at the interface by hand. The potentials have no explicit long-range electrostatics. PET-MAD's energies favour large dipoles more than r²SCAN's do, so it probably exaggerates differences between layers. The slab's free faces can set its gap. The melt's height is fixed by an assumed volume for each oxide, which the added thickness mostly repeats.", "note": "This is one small glass. Its step scatters from glass to glass by 0.6 to 1.2 V, depending on the layer, so only the mean of many is a prediction. A state's shares are as the DFT code divides it among the atoms, and another division would give other shares.", "zero_of_the_shifts": "The blank only adds HfO₂ to HfO₂, which should shift nothing, yet its vacuum step lies 0.26 ± 0.05 V from that of the stack with no layer, for an unknown cause. So the zero of these shifts is unsure by about that much, and those from the blank were mostly more negative than the measured ones.", "threshold_shift_of_all_cells_V": {"mean": -0.292, "standard_error": 0.066, "cells": 126, "mean_from_the_stack_with_no_layer": -0.022}, "r2SCAN": {"vacuum_step_hafnia_less_silica_eV": -1.382, "slab_gap_eV": 3.777, "highest_filled_state_shares": {"Si": 0.01, "O": 0.95, "Hf": 0.03, "Sc": 0.01, "Bi": 0.0}, "lowest_empty_state_shares": {"Si": 0.01, "O": 0.41, "Hf": 0.11, "Sc": 0.03, "Bi": 0.44}, "threshold_shift_V": -0.55, "largest_force_left_eV_per_angstrom": 0.104, "dopants": {"Bi": {"effective_coordination_number": 2.98, "oxygen_bond_angstrom": 2.138, "share_of_its_oxygens_on_Si": 0.5, "share_of_its_oxygens_on_Hf": 0.5}, "Sc": {"effective_coordination_number": 5.31, "oxygen_bond_angstrom": 2.115, "share_of_its_oxygens_on_Si": 0.17, "share_of_its_oxygens_on_Hf": 0.9}}, "Si_O_Si_bridges": 44, "oxygens_on_one_Si": 8, "O_O_bonds": 0}, "structure_from_the_learned_potentials": {"cell_angstrom": [10.5, 10.5, 29.0], "elements": "Si O O O O Si Si O O O Si O Si O O Si Si O Si Si O O O O O O O Si O O Si O O O O O O O Si O Si Si O O Si O Si O O O O Si O O O O Si O O O Si O O Si O O Si O O Si Si Si O Hf Hf O O O O O O O O Hf O Hf O O O O O Hf O Hf O Hf O O O O O Hf Hf O O Hf Hf O O O O O Hf Hf O O O O Hf Hf O O O O Hf Hf O O O O Hf Hf O O Hf Hf O Hf Hf O O O Hf O Sc O O O Sc Sc Bi O Sc O Sc O O O O O O Sc Bi O", "tags": "00000101101101110010101010110010110000110110010101101101111000011010010022122212111111222121212112212111221211122211112212211211122222211221221111111111111111111111", "positions_angstrom": [[2.89, 8.423, 5.78], [7.888, 6.806, 6.128], [8.286, 2.009, 7.107], [9.665, 8.575, 5.632], [4.387, 8.602, 5.205], [9.047, 1.104, 12.543], [6.776, 9.222, 8.662], [4.139, 3.543, 9.734], [0.873, 5.314, 13.075], [8.072, 8.752, 7.798], [8.331, 9.025, 13.583], [0.033, 5.267, 10.414], [1.938, 3.24, 6.847], [7.096, 10.443, 9.668], [8.61, 6.984, 10.518], [9.063, 5.559, 9.895], [1.843, 8.073, 8.321], [3.144, 2.26, 6.368], [7.18, 7.499, 11.054], [1.388, 6.0, 6.322], [5.904, 2.0, 10.531], [4.971, 0.527, 5.615], [9.292, 7.915, 14.325], [1.742, 9.541, 5.423], [9.816, 1.565, 11.196], [8.966, 5.626, 8.316], [7.484, 8.461, 12.299], [7.44, 4.729, 11.96], [0.643, 9.047, 7.78], [0.4, 2.81, 6.543], [0.461, 1.139, 10.142], [2.182, 4.626, 6.084], [5.221, 10.118, 11.579], [8.094, 4.41, 10.523], [7.006, 9.18, 5.37], [5.868, 2.868, 6.059], [1.496, 6.551, 7.853], [10.315, 5.756, 6.024], [1.68, 8.815, 11.089], [6.367, 8.049, 9.769], [8.16, 8.385, 6.203], [6.411, 0.568, 11.028], [7.472, 0.912, 12.183], [10.125, 0.452, 6.152], [8.85, 5.644, 6.693], [1.77, 2.116, 10.448], [0.329, 9.528, 6.242], [2.432, 8.259, 9.772], [4.987, 1.571, 8.119], [9.252, 2.213, 13.697], [1.061, 7.393, 11.61], [9.874, 1.693, 7.124], [0.789, 10.072, 10.532], [6.455, 6.093, 11.64], [2.157, 7.042, 5.345], [3.241, 2.967, 18.227], [4.272, 9.325, 12.659], [2.354, 4.814, 10.935], [4.041, 5.924, 18.408], [5.635, 9.435, 7.535], [4.702, 1.822, 6.526], [6.578, 3.609, 8.421], [3.113, 8.473, 7.397], [1.092, 5.722, 11.555], [9.46, 10.101, 13.036], [1.97, 3.516, 8.432], [2.523, 3.504, 9.938], [10.328, 1.296, 8.609], [8.047, 4.34, 6.229], [5.422, 2.717, 9.197], [7.188, 3.207, 6.951], [5.518, 9.542, 5.921], [3.452, 2.146, 21.968], [10.451, 0.675, 23.361], [2.159, 7.167, 17.073], [6.947, 2.145, 21.972], [5.196, 4.633, 23.737], [5.202, 7.074, 23.788], [6.6, 6.506, 19.548], [5.203, 9.882, 23.734], [0.488, 8.296, 17.904], [6.09, 5.4, 14.659], [6.601, 9.205, 18.244], [3.237, 10.001, 19.677], [8.784, 8.347, 20.031], [10.442, 4.569, 19.056], [10.448, 4.673, 21.78], [10.446, 7.397, 21.975], [10.457, 9.924, 21.776], [3.316, 5.82, 15.929], [1.704, 9.88, 23.732], [5.336, 5.32, 16.473], [3.449, 4.674, 21.782], [2.58, 3.931, 16.598], [10.449, 2.148, 21.974], [7.104, 4.602, 19.572], [1.77, 8.58, 20.236], [3.45, 7.394, 21.978], [8.697, 4.633, 23.736], [3.433, 8.654, 18.108], [6.954, 7.393, 21.969], [10.488, 9.332, 19.57], [10.4, 8.832, 15.931], [8.674, 9.039, 16.944], [1.704, 1.821, 23.784], [3.452, 0.675, 23.359], [7.142, 0.061, 16.46], [8.696, 7.077, 23.795], [8.508, 5.101, 13.096], [4.324, 10.15, 14.035], [8.827, 3.441, 20.11], [3.456, 9.919, 21.777], [6.95, 5.927, 23.364], [8.698, 3.263, 22.263], [5.282, 3.623, 20.071], [1.534, 5.286, 18.015], [0.566, 6.767, 15.859], [5.138, 0.557, 16.554], [6.949, 0.677, 23.363], [8.699, 8.513, 22.26], [6.39, 4.124, 17.73], [1.697, 4.629, 23.736], [8.704, 9.886, 23.728], [4.453, 3.428, 16.085], [6.704, 0.025, 19.688], [1.699, 8.51, 22.26], [1.429, 0.462, 19.333], [9.125, 0.407, 19.583], [5.09, 8.862, 20.226], [5.197, 1.826, 23.79], [5.199, 3.265, 22.262], [5.203, 8.511, 22.261], [1.693, 7.072, 23.79], [6.95, 9.923, 21.779], [10.445, 5.925, 23.366], [5.162, 7.605, 18.636], [1.444, 3.482, 20.157], [1.7, 3.263, 22.26], [3.447, 5.925, 23.368], [8.872, 5.668, 18.604], [8.698, 1.826, 23.79], [6.951, 4.671, 21.781], [10.006, 2.272, 15.864], [4.798, 0.806, 19.465], [7.704, 3.502, 14.41], [6.249, 7.026, 17.026], [7.01, 1.331, 18.257], [9.26, 4.217, 15.45], [9.996, 5.802, 14.387], [5.216, 2.279, 17.862], [4.733, 5.68, 13.072], [2.721, 9.412, 12.146], [8.089, 7.545, 18.266], [10.328, 2.923, 17.911], [3.382, 4.345, 19.652], [7.892, 1.837, 15.825], [0.035, 0.334, 15.865], [1.406, 2.869, 15.507], [7.34, 9.708, 14.646], [2.11, 8.811, 15.784], [4.683, 7.77, 12.844], [10.452, 1.804, 19.687], [3.18, 0.206, 15.624], [6.448, 3.703, 12.671]]}, "structure_after_r2SCAN": {"cell_angstrom": [10.5, 10.5, 29.0], "elements": "Si O O O O Si Si O O O Si O Si O O Si Si O Si Si O O O O O O O Si O O Si O O O O O O O Si O Si Si O O Si O Si O O O O Si O O O O Si O O O Si O O Si O O Si O O Si Si Si O Hf Hf O O O O O O O O Hf O Hf O O O O O Hf O Hf O Hf O O O O O Hf Hf O O Hf Hf O O O O O Hf Hf O O O O Hf Hf O O O O Hf Hf O O O O Hf Hf O O Hf Hf O Hf Hf O O O Hf O Sc O O O Sc Sc Bi O Sc O Sc O O O O O O Sc Bi O", "tags": "00000101101101110010101010110010110000110110010101101101111000011010010022122212111111222121212112212111221211122211112212211211122222211221221111111111111111111111", "positions_angstrom": [[2.89, 8.423, 5.78], [7.888, 6.806, 6.128], [8.286, 2.009, 7.107], [9.665, 8.575, 5.632], [4.387, 8.602, 5.205], [9.013, 1.189, 12.545], [6.776, 9.222, 8.662], [4.128, 3.565, 9.723], [0.826, 5.347, 13.089], [8.072, 8.752, 7.798], [8.238, 9.129, 13.566], [0.003, 5.276, 10.424], [1.938, 3.24, 6.847], [7.094, 10.455, 9.657], [8.598, 7.016, 10.51], [9.038, 5.582, 9.897], [1.843, 8.073, 8.321], [3.144, 2.26, 6.368], [7.168, 7.539, 11.04], [1.388, 6.0, 6.322], [5.88, 2.021, 10.524], [4.971, 0.527, 5.615], [9.153, 8.005, 14.332], [1.742, 9.541, 5.423], [9.822, 1.597, 11.206], [8.966, 5.626, 8.316], [7.464, 8.541, 12.252], [7.374, 4.797, 11.936], [0.643, 9.047, 7.78], [0.4, 2.81, 6.543], [0.449, 1.147, 10.144], [2.182, 4.626, 6.084], [5.209, 10.136, 11.554], [8.044, 4.452, 10.514], [7.006, 9.18, 5.37], [5.868, 2.868, 6.059], [1.496, 6.551, 7.853], [10.315, 5.756, 6.024], [1.661, 8.823, 11.078], [6.348, 8.06, 9.751], [8.16, 8.385, 6.203], [6.397, 0.59, 11.004], [7.455, 0.96, 12.15], [10.125, 0.452, 6.152], [8.85, 5.644, 6.693], [1.769, 2.113, 10.444], [0.329, 9.528, 6.242], [2.424, 8.262, 9.772], [4.987, 1.571, 8.119], [9.174, 2.329, 13.673], [1.044, 7.399, 11.602], [9.874, 1.693, 7.124], [0.763, 10.077, 10.532], [6.405, 6.161, 11.614], [2.157, 7.042, 5.345], [3.085, 3.126, 18.173], [4.253, 9.379, 12.65], [2.324, 4.81, 10.946], [3.903, 6.076, 18.329], [5.635, 9.435, 7.535], [4.702, 1.822, 6.526], [6.578, 3.609, 8.421], [3.113, 8.473, 7.397], [1.06, 5.725, 11.564], [9.413, 10.193, 13.088], [1.97, 3.516, 8.432], [2.513, 3.507, 9.94], [10.328, 1.296, 8.609], [8.047, 4.34, 6.229], [5.409, 2.733, 9.188], [7.188, 3.207, 6.951], [5.518, 9.542, 5.921], [3.274, 2.319, 21.904], [10.273, 0.849, 23.298], [2.045, 7.322, 16.994], [6.769, 2.318, 21.909], [5.018, 4.806, 23.674], [5.024, 7.247, 23.725], [6.442, 6.668, 19.483], [5.025, 10.056, 23.67], [0.367, 8.449, 17.828], [6.032, 5.459, 14.65], [6.439, 9.353, 18.171], [3.067, 10.154, 19.61], [8.616, 8.515, 19.968], [10.294, 4.725, 18.993], [10.27, 4.847, 21.717], [10.268, 7.57, 21.912], [10.279, 10.098, 21.713], [3.212, 5.967, 15.844], [1.526, 10.053, 23.668], [5.207, 5.447, 16.44], [3.271, 4.847, 21.719], [2.444, 4.086, 16.537], [10.271, 2.321, 21.911], [6.95, 4.766, 19.523], [1.595, 8.731, 20.168], [3.272, 7.568, 21.915], [8.519, 4.806, 23.673], [3.289, 8.821, 18.028], [6.776, 7.566, 21.906], [10.323, 9.489, 19.484], [10.28, 8.99, 15.88], [8.559, 9.209, 16.929], [1.526, 1.994, 23.721], [3.274, 0.848, 23.296], [7.018, 0.197, 16.406], [8.518, 7.251, 23.732], [8.433, 5.199, 13.062], [4.271, 10.253, 13.997], [8.671, 3.602, 20.044], [3.278, 10.093, 21.714], [6.772, 6.1, 23.301], [8.52, 3.436, 22.2], [5.114, 3.793, 20.013], [1.39, 5.446, 17.947], [0.479, 6.921, 15.779], [5.003, 0.694, 16.488], [6.77, 0.851, 23.3], [8.521, 8.686, 22.197], [6.258, 4.257, 17.688], [1.519, 4.803, 23.673], [8.526, 10.059, 23.665], [4.311, 3.562, 16.039], [6.545, 0.162, 19.625], [1.521, 8.684, 22.197], [1.257, 0.617, 19.287], [8.949, 0.565, 19.521], [4.913, 9.003, 20.157], [5.019, 1.999, 23.727], [5.021, 3.438, 22.199], [5.024, 8.684, 22.198], [1.515, 7.245, 23.727], [6.772, 10.096, 21.716], [10.267, 6.099, 23.303], [5.014, 7.769, 18.554], [1.278, 3.662, 20.095], [1.522, 3.436, 22.197], [3.269, 6.098, 23.304], [8.715, 5.825, 18.567], [8.52, 1.999, 23.726], [6.773, 4.844, 21.718], [9.895, 2.417, 15.833], [4.635, 0.951, 19.403], [7.587, 3.62, 14.403], [6.112, 7.169, 16.952], [6.853, 1.473, 18.201], [9.14, 4.359, 15.422], [9.903, 5.916, 14.352], [5.062, 2.422, 17.816], [4.676, 5.753, 13.065], [2.71, 9.422, 12.121], [7.928, 7.685, 18.211], [10.185, 3.073, 17.857], [3.216, 4.513, 19.588], [7.767, 1.978, 15.782], [-0.084, 0.486, 15.857], [1.285, 3.018, 15.446], [7.223, 9.823, 14.6], [1.994, 8.968, 15.7], [4.685, 7.842, 12.9], [10.269, 1.962, 19.643], [3.076, 0.351, 15.525], [6.365, 3.787, 12.642]]}, "run_times": ["melt and quench of 2 cells with the learned potential PET-MAD, 64 runs (164 atoms): 3,296 to 5,388 s each on 4 vCPUs (AMD EPYC).", "r²SCAN relaxation, 126 runs (164 atoms): 92 to 1,962 s each on 16 vCPUs (AMD EPYC, Intel Xeon).", "HSE06 single point, 4 runs (164 atoms): 405 to 858 s each on 16 vCPUs (AMD EPYC, Intel Xeon)."]}